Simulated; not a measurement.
{"formula": "LaSnS3", "space_group": "Pnma", "property": "orbital make-up of the electronic states", "method": {"name": "r²SCAN, with Löwdin's projections of the states", "program": "our DFT code", "known_error": "In our tests on 61 crystals, our DFT code and VASP agreed within 0.05 eV on a centre and 1 point on a share nine times in ten, but another choice of orbitals often changes a share by 10 to 60% of itself, and typically moves a centre by 0.1 eV, or by 0.3 for an early metal's d and 0.7 for a metal's p."}, "notes": ["Our DFT code projects the states on free atoms' orbitals, made orthogonal by Löwdin's method, and our own script averages over energy, so counts and shares are approximate.", "A shell's centre is the mean energy of the middle 80% of its filled states, over all its element's atoms, and its marks are the means around their 10% and 90% points. Its count includes its share of the bonds, so a formally empty shell has one too.", "Energies are from the Fermi level, and states are counted down to −12 eV, or −17 for La 5d, Sn 5s, Sn 5p and S 3p. A shell may have gaps between its marks, so its centre is a mean and needn't be a level. Weight in a distant band can pull a mark far out, and the centre too.", "Densities of states are of both spins, and are converged to about 5%, except beside narrow peaks and in dips. Those at the Fermi level are averaged over about 0.1 eV, so beside a steep edge they take in its tail.", "The rest of the states lies in shells that aren't named, such as most elements' outer s, or in no orbital, as between the atoms. Most metals' empty p shells aren't projected on, so their neighbours' counts and shares take in part of that weight.", "The d shell of La is wide enough to take in part of the neighbours' states, so its weight in the filled states and at the Fermi level can be too high.", "The f shell of La is empty in the free atom, so its count is mixed in from other states, and its weight in the filled states and at the Fermi level depends much on the projection.", "These states are calculated without spin–orbit coupling, which would split Sn 5p."], "structure": {"cell": {"a": 7.903, "b": 4.172, "c": 13.809}, "sites": [["La", "4c", 0.0955, 0.25, 0.1672], ["Sn", "4c", 0.3428, 0.25, 0.938], ["S", "4c", 0.1786, 0.25, 0.781], ["S", "4c", 0.3495, 0.25, 0.51], ["S", "4c", 0.473, 0.25, 0.1236]], "relaxed_in": "r²SCAN", "starting_structure": "a calculated one from the Alexandria database"}, "values": {"filled_shells": {"La 5d": {"electrons_per_atom": 1.7, "centre_eV": null, "lower_mark_eV": null, "upper_mark_eV": -2.1}, "La 4f": {"electrons_per_atom": 0.2, "centre_eV": -2.81, "lower_mark_eV": -4.7, "upper_mark_eV": -0.7}, "Sn 5s": {"electrons_per_atom": 1.5, "centre_eV": -6.81, "lower_mark_eV": -12.3, "upper_mark_eV": -0.6}, "Sn 5p": {"electrons_per_atom": 1.8, "centre_eV": null, "lower_mark_eV": null, "upper_mark_eV": -2.9}, "S 3p": {"electrons_per_atom": 4.6, "centre_eV": -3.69, "lower_mark_eV": -6.1, "upper_mark_eV": -2.0}}, "states_at_the_fermi_level_per_eV_per_atom": 0.3, "mean_states_per_eV_per_atom_in_ranges_from_the_fermi_level": {"−1.5 to 0 eV": 0.13, "−0.3 to 0 eV": 0.2, "0 to 0.3 eV": 0.39, "0 to 1.5 eV": 0.33}, "shares_at_the_fermi_level_percent": {"S 3p": 46, "Sn 5s": 28, "La 5d": 10, "La 4f": 6, "Sn 5p": 3, "the rest": 6}, "states_at_the_fermi_level_per_eV_per_atom_of_its_element": {"La 5d": 0.15, "La 4f": 0.089, "Sn 5s": 0.43, "Sn 5p": 0.048, "S 3p": 0.24}}, "ground_state": {"method": "r²SCAN", "program": "our DFT code", "energy_above_hull_meV_per_atom": 92, "magnetic_order": "none"}, "notes_on_the_results": {"notes": ["Part of La 5d lies far down, among the s bands, which pull its lower mark down to −13.0 eV, and can pull its centre too, which comes out at −4.83 eV, so neither is given as a value.", "Part of Sn 5p lies far down, among the s bands, which pull its lower mark down to −13.8 eV, and can pull its centre too, which comes out at −6.47 eV, so neither is given as a value.", "Within 1.5 eV of the Fermi level the density of states, per eV and atom and averaged over about 0.1 eV, is highest (1.82) at the upper end of that range. Within 1.5 eV of the Fermi level it is lowest (0.053) at −1.45 eV."]}, "run_times": {"this_property": ["Our DFT code, r²SCAN single point with density of states (20 atoms, 135 k-points, 720-point k-mesh for the density of states): 2.1 min on 16 vCPUs (Intel Xeon)."]}}